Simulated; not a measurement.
{"formula": "Ba2MgAu", "space_group": "P4/mmm", "property": "Bader charges", "method": {"name": "r²SCAN, with Bader's analysis of the density", "program": "our DFT code", "known_error": "In our tests on over 100 crystals, our DFT code's and VASP's mean charges of an element differed by 0.01 e in the median, and by about 0.3 e at most, in perchlorates, where our DFT code's match a calculation with all the electrons."}, "notes": ["A Bader charge is not an oxidation state: in a salt it's usually smaller, and in an alloy it also counts how the atoms share the space.", "Our own script averages the atoms' charges, and gives any maximum of the density on a bond between two like atoms of a non-metal or metalloid to those atoms.", "Electrons between the atoms, as in an electride, count as an atom's unless the density has a maximum there.", "The values leave out spin–orbit coupling."], "caution": "The crystal's structure or ground state is in some doubt; see the notes after the results.", "values": {"mean_charges_e": {"Ba": 1.07, "Mg": -0.72, "Au": -1.41}, "mean_basin_volumes_Å3": {"Ba": 31.5, "Mg": 44.0, "Au": 38.8}}, "structure": {"cell": {"a": 4.067, "c": 8.813}, "sites": [["Ba", "2g", 0, 0, 0.2832], ["Mg", "1c", 0.5, 0.5, 0], ["Au", "1d", 0.5, 0.5, 0.5]], "relaxed_in": "r²SCAN", "starting_structure": "a calculated one from the Alexandria database"}, "ground_state": {"method": "r²SCAN", "program": "our DFT code", "energy_above_hull_meV_per_atom": 69, "magnetic_order": "none"}, "notes_on_the_results": {"notes": ["The remaining notes are on the crystal's structure and ground state.", "Another structure of this formula, one from Alexandria in space group R3m, lies 26 meV per atom below the crystal."]}, "run_times": {"this_property": ["Our DFT code, r²SCAN single point with Bader charges (4 atoms, 1,440 k-points): 32 s on 4 vCPUs (Intel Xeon)."]}}